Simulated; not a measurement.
{"series": "Loss of H from GeHₙI₄₋ₙ as a radical, in the gas", "what_changes": "the number of H ligands, n", "about": "These values are gathered from the members' own records, and the series may have further members that aren't given here. A pair of members is compared in the methods that have both. The methods disagree on it if two put it in opposite orders, each by more than any stated margin, and it's otherwise too close to tell if one is within that margin. Signs are counted likewise. A percentage is null where the mean size is within the margin. Agreement between methods doesn't show that they're right.", "quantities": [{"quantity": "the reaction's enthalpy at 298 K, in kJ/mol", "methods_and_checks": ["Single points, in Gaussian bases, on PBE0-D3(BJ) structures, with shared vibrational and spin–orbit terms. CCSD(T) is in a triple-zeta basis, with MP2's correction to quadruple zeta. A member may never have been made. The check that follows covers only the members that are marked as within it. On 36 measured main-group bond enthalpies (nearly all to H, halogens or alkyls, and none of them to Ga or In), ωB97M-V is off by a mean of 10 kJ/mol (3.1%), and passes the marks that were set beforehand."], "members": [{"member": "GeHI3", "note": "It's within the check.", "ωB97M-V": 291.7, "PBE0-D3(BJ)": 276.5, "r²SCAN-D4": 274.1, "ωB97M(2)": 299.1, "CCSD(T)": 299.7}, {"member": "GeH2I2", "note": "It's within the check.", "ωB97M-V": 316.5, "PBE0-D3(BJ)": 303.5, "r²SCAN-D4": 302.2, "ωB97M(2)": 323.7, "CCSD(T)": 324.5}, {"member": "GeH3I", "note": "It's within the check.", "ωB97M-V": 336.4, "PBE0-D3(BJ)": 325.6, "r²SCAN-D4": 326.1, "ωB97M(2)": 343.0, "CCSD(T)": 343.6}, {"member": "GeH4", "note": "It's within the check.", "ωB97M-V": 350.8, "PBE0-D3(BJ)": 341.4, "r²SCAN-D4": 343.3, "ωB97M(2)": 356.0, "CCSD(T)": 356.4}], "agreement": {"margin": 4.0, "all methods": {"on_each_member's_sign": {"agree": 4, "disagree": 0}, "on_each_pair's_order": {"agree": 6, "disagree": 0}}, "PBE0-D3(BJ) against ωB97M-V": {"on_each_member's_sign": {"agree": 4, "disagree": 0}, "on_each_pair's_order": {"agree": 6, "disagree": 0}, "mean_difference": -12.1, "mean_absolute_difference_as_percent_of_the_mean_size": 3.7, "mean_absolute_difference_in_changes_between_members_as_percent_of_their_mean_size": 9.9}, "r²SCAN-D4 against ωB97M-V": {"on_each_member's_sign": {"agree": 4, "disagree": 0}, "on_each_pair's_order": {"agree": 6, "disagree": 0}, "mean_difference": -12.4, "mean_absolute_difference_as_percent_of_the_mean_size": 3.8, "mean_absolute_difference_in_changes_between_members_as_percent_of_their_mean_size": 17.4}, "ωB97M(2) against ωB97M-V": {"on_each_member's_sign": {"agree": 4, "disagree": 0}, "on_each_pair's_order": {"agree": 6, "disagree": 0}, "mean_difference": 6.6, "mean_absolute_difference_as_percent_of_the_mean_size": 2.0, "mean_absolute_difference_in_changes_between_members_as_percent_of_their_mean_size": 3.7}, "CCSD(T) against ωB97M-V": {"on_each_member's_sign": {"agree": 4, "disagree": 0}, "on_each_pair's_order": {"agree": 6, "disagree": 0}, "mean_difference": 7.2, "mean_absolute_difference_as_percent_of_the_mean_size": 2.2, "mean_absolute_difference_in_changes_between_members_as_percent_of_their_mean_size": 4.1}}}, {"quantity": "the length of the bond that breaks, in Å", "methods_and_checks": ["Relaxed in PBE0-D3(BJ), in the DFT code. On 33 measured gas-phase bond lengths, PBE0-D3(BJ) is off by a mean of 0.009 Å (0.5%), and passes the marks that were set beforehand."], "members": [{"member": "GeHI3", "PBE0-D3(BJ)": 1.524}, {"member": "GeH2I2", "PBE0-D3(BJ)": 1.522}, {"member": "GeH3I", "PBE0-D3(BJ)": 1.523}, {"member": "GeH4", "PBE0-D3(BJ)": 1.525}]}]}